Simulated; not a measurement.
{"formula": "MnFeSi2O6", "space_group": "C2/c", "property": "magnetic ordering temperature, exchange couplings and magnons", "method": {"name": "r²SCAN+U (U = 1.7 eV on Mn and 2.5 eV on Fe) fit to collinear orders' energies, with a classical Monte Carlo", "program": "The DFT code and UppASD 6.0.2", "known_error": "On oxides and fluorides with a U it was mostly too low, and came within a quarter of the measured ordering temperature for 7 of 9 in our first test but only 1 of 11 in a second, where it gave 0.1 to 2 times the measured one, and it was far too high for a ferromagnetic iodide."}, "notes": ["The couplings are from the energies of collinear orders, with the relaxed crystal held. 26 runs were made, in cells of up to 40 atoms. The k-meshes have 20 to 40 points.", "The magnons are from linear spin-wave theory without anisotropy.", "The Curie–Weiss temperature is much rougher than an ordering temperature, and can have the wrong sign where couplings compete.", "A coupling's neighbours are the number of such pairs that an atom of its first site has, on average.", "With a U the couplings and magnons may still be too strong. Classical spins order too low, which can hide that in the temperature.", "The remaining notes are on the crystal's structure and ground state.", "In our tests on oxides, the gap in r²SCAN with a U missed measured ones by 0.5 eV on average, and was about as often too wide as too narrow.", "r²SCAN+U can choose the wrong magnetic order, or give one to a crystal that really has none."], "caution": "Some of these results are doubtful; see the notes after them.", "values": {"neel_temperature_K": 25, "mean_field_temperature_K": 62, "curie_weiss_temperature_K": -56, "model_keeps_the_order": true, "magnon_bandwidth_meV": 8.0, "fastest_magnon_speed_km_per_s": 2.6, "slowest_magnon_speed_km_per_s": 0.72, "mean_spins_with_what_they_induce_μB": {"Mn": 5.0, "Fe": 4.0}, "chief_couplings": [{"pair": "Mn–Fe", "distance_Å": 3.0, "neighbours": 2, "spins": "opposed", "J_meV": -6.77}, {"pair": "Mn–Fe", "distance_Å": 3.28, "neighbours": 1, "spins": "parallel", "J_meV": 1.22}, {"pair": "Mn–Fe", "distance_Å": 5.77, "neighbours": 2, "spins": "opposed", "J_meV": -0.31}, {"pair": "Mn–Fe", "distance_Å": 6.03, "neighbours": 1, "spins": "parallel", "J_meV": -0.02}, {"pair": "Mn–Fe", "distance_Å": 6.08, "neighbours": 2, "spins": "parallel", "J_meV": -0.06}, {"pair": "Mn–Fe", "distance_Å": 6.25, "neighbours": 2, "spins": "parallel", "J_meV": -0.1}, {"pair": "Mn–Mn", "distance_Å": 3.26, "neighbours": 2, "spins": "opposed", "J_meV": -0.69}, {"pair": "Mn–Mn", "distance_Å": 5.5, "neighbours": 2, "spins": "opposed", "J_meV": -0.41}, {"pair": "Mn–Mn", "distance_Å": 6.78, "neighbours": 4, "spins": "parallel", "J_meV": -0.08}, {"pair": "Fe–Fe", "distance_Å": 4.76, "neighbours": 2, "spins": "opposed", "J_meV": -0.09}, {"pair": "Fe–Fe", "distance_Å": 5.32, "neighbours": 2, "spins": "parallel", "J_meV": 0.05}, {"pair": "Fe–Fe", "distance_Å": 5.34, "neighbours": 2, "spins": "opposed", "J_meV": 0.11}, {"pair": "Fe–Fe", "distance_Å": 6.33, "neighbours": 2, "spins": "opposed", "J_meV": -0.04}]}, "structure": {"cell": {"a": 9.852, "b": 9.311, "c": 5.318, "beta": 109.41}, "sites": [["Mn", "4e", 0, 0.1013, 0.25], ["Fe", "4e", 0, 0.7487, 0.25], ["Si", "8f", 0.1992, 0.4157, 0.2313], ["O", "8f", 0.1213, 0.2646, 0.1258], ["O", "8f", 0.1261, 0.0875, 0.6613], ["O", "8f", 0.1464, 0.5265, 0.9754]], "relaxed_in": "r²SCAN+U (U = 1.7 eV on Mn and 2.5 eV on Fe)", "starting_structure": "a calculated one from the Alexandria database"}, "ground_state": {"method": "r²SCAN+U", "program": "dft", "energy_above_hull_meV_per_atom": 3, "magnetic_order": "antiferromagnetic"}, "notes_on_the_results": {"notes": ["They are fitted to E = −Σ J e·e over pairs of unit vectors, so a positive J favours parallel spins. There are 16 couplings, out to 6.8 Å, which take in those of longer bonds. Of the couplings, 3 are too small to tell from none, and taken as none. The fit has no separate term for one bond within that reach, at 6.78 Å, so its coupling is either missing or taken in by others. The fit misses the energies by 0.01 meV per spin, where those energies span 15 meV per spin.", "All of one atom's couplings add up to: Mn +16.9, Fe +15.2 meV. In such a sum each counts as positive where it favours this order. In the model, parallel spins lie 15 meV per spin above this order, with the structure held.", "In the model this order is stable against every small turn, so no spiral, canting or other order lies lower.", "With the same couplings, quantum spins that all had one S would have mean-field and Curie–Weiss temperatures (S + 1)/S times as large as these classical ones. But the model's moments differ in size, and if the real spins do too, no such factor holds.", "The remaining notes are on the crystal's structure and ground state.", "The crystal's relaxation moved far from the starting structure."]}, "run_times": {"this_property": ["r²SCAN+U single point, 5 runs (20 atoms, 40 k-points, spin-polarised): 21 to 32 s each on 4 vCPUs (AMD EPYC), summing to 2.2 min.", "r²SCAN+U single point, 21 runs (40 atoms, spin-polarised): from 11 s (20 k-points) to 35 s (24 k-points) on 16 vCPUs, summing to 6.7 min.", "UppASD, classical Heisenberg Monte Carlo temperature scan with the model's ground state and spin waves (4 spins and 36 couplings per cell, supercells of some thousands of spins): 24 s on 16 vCPUs (AMD EPYC).", "Together these used 2.0 vCPU-hours."]}}